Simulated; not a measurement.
{"film": "amorphous InGaZnO₄ of low density (5.53 g/cm³)", "defect": "one added H", "method": "Plane-wave PAW DFT in VASP 6.6.1, with the potentials In_d, Ga_d_GW, Zn, O and H, at 450 eV, in a periodic amorphous cell of about 72 metal atoms, made self-consistent at the one k-point (¼, ¼, ¼). Each run begins with a rough one in PBEsol, which in a charged cell gives a BRMIX warning, as it starts from neutral atoms. Every run is a single point at a structure that r²SCAN relaxed in our DFT code, in a cell that a learned potential had quenched. A defect's structure is a minimum from a search about one site. It needn't be the lowest there, nor its charge the stable one. The cell has one defect for about 100 O, and a uniform background cancels any charge. Its O are matched to the perfect film's by the least movement, which also names any vacant site, and a distance from the defect is from the nearest of that site and its H. The O K edge is the absorption of X-rays by one O's 1s electron, in the dipole approximation, as the mean of three polarisations. The cell is made self-consistent, without spin, with a whole 1s electron or half of one taken from that O and from the cell, in the meta-GGA r²SCAN or LAK. With that density held, the empty levels are found at four special k-points. A line's energy is its level, plus the cost in total energy of the whole hole in the same functional, plus one constant for each method, which puts crystalline ZnO's highest peak at 537.6 eV, the median of seven published spectra, which span 1.1 eV. Lines are Gaussians, 1 eV wide at half height, and there are no vibrations or excitations of a second electron. Everything is for 528 to 548 eV. The edge is where the cross-section first reaches 0.25 Mb, the mean energy is weighted by it, and a peak is a maximum that stands out by 3% of the highest. An initial-state shift is the depth of r²SCAN's 1s level with no hole, less the mean in the perfect cell. For that, the levels of the half of the atoms that lie furthest from the defect are aligned with the perfect cell's. The O is the hydroxyl's, or at a vacancy the one within 4 Å whose level the vacancy changes most, up or down. It's compared with the O at the same site of the perfect film. A film's spectrum would be the mean over all its O. The initial-state shifts aren't corrected for the charged defect's periodic images or background. In, Ga and Zn count as bonded to O within 2.65, 2.35 and 2.5 Å, and to H within 2.45, 2.2 and 2.25, and H to O within 1.3.", "film's_making": "The film is modelled by 8 cubic, periodic and stoichiometric cells of 168 atoms, with no surface and no hydrogen of their own. A learned potential cooled each from a melt, at 10 K/ps from 1,900 to 700 K, in a swollen box that it then released, which left it less dense, with wider voids. r²SCAN relaxed the cells to zero pressure, though a cube keeps a shear stress of about 1 GPa, and aged them: it put a vacancy (neutral, and +2) or a proton at each O, or a hydride beside each metal atom, relaxed, undid that and relaxed again, and kept any form that was over 0.04 eV lower with no O–O or metal–metal bond. A wider search can still find lower ones. A sputtered or ALD film isn't made so, and its structure may differ.", "known_errors": "At three sites in r²SCAN with a whole hole, a 3×3×3 mesh in place of the four k-points changed the cross-section by 1% on average, and moved the edge and peaks by at most 0.1 eV, though a faint peak can come or go. No larger cell was tried, and no second code has repeated a spectrum.", "lab_check": "Six measured peaks of crystalline β-Ga₂O₃, In₂O₃ and Mg(OH)₂ were compared with our nearest ones. On the scale that we had fixed beforehand, from the highest peaks of ZnO and MgO, r²SCAN's with a whole hole were 1.0 eV off on average, or 30% of the peaks' spacing, which misses our bar of 15%. That matched different peaks of MgO, so after seeing the spectra we set the scale here on ZnO alone. On it the miss is 0.5 eV (15%) with a whole hole in either functional, which is no fresh test. Half a hole does as well on the oxides, but gives no separate first peak in the hydroxide. The heights weren't checked, and we found no measured spectrum of a film like these or of a defect.", "series": "O K edges: added H atoms in amorphous InGaZnO₄ of low density (5.53 g/cm³)", "cell": {"name": "cell 6, site 156", "atoms_with_no_defect": "In24 Ga24 Zn24 O96", "side_Å": 13.27, "film's_density_g/cm³": 5.53}, "charge": "+1", "hydrogen_is": "a hydroxyl", "atoms_within_4_Å_of_the_defect_or_described_below,_by_their_numbers_in_this_cell,_xyz_in_Å": "H 168: 0.00 0.00 0.00; O 156: 0.60 0.46 0.60; O 133: -0.77 -1.92 0.84; Zn 61: 2.23 -0.78 0.47; In 23: 0.83 2.50 -0.07; O 73: 1.84 -1.26 -1.47; In 22: -0.55 -0.77 2.55; O 95: -0.77 -0.05 -2.64; Ga 47: -2.18 -1.91 -0.33; O 131: -1.24 2.63 0.39; O 94: 1.58 -1.54 2.21; O 163: -3.16 -0.45 -0.90; In 3: 0.17 -1.92 -2.76; O 113: 2.85 1.83 -0.55; O 107: -2.48 0.04 2.44; Zn 67: 0.76 -3.25 1.38; O 135: -1.36 -2.88 -1.71; Ga 25: -2.62 0.21 -2.56; In 5: -2.56 1.96 1.79; Zn 53: 3.05 0.46 -2.03; O 85: 0.16 3.22 -1.98; O 101: 1.57 2.90 1.90; Zn 58: -1.76 3.19 -1.33; In 10: 0.00 1.73 -3.47", "about_this_form": ["The film doesn't go back once this defect is undone, so its changes include a lasting rearrangement."], "O": "atom 156", "is": "a hydroxyl's O", "neighbours_(and_how_many_O_each_metal_has)": "Zn at 2.05 Å (4 O), In at 2.16 Å (6 O), In at 2.57 Å (6 O); H at 0.968 Å", "from_the_defect_Å": 0.97, "in_the_perfect_film": "Zn at 1.98 Å (4 O), In at 2.15 Å (6 O), In at 2.40 Å (6 O), In at 2.40 Å (5 O)", "moved_from_there_Å": 0.94, "initial-state_shift_in_r²SCAN_eV": 0.54, "of_which_the_change_from_the_perfect_film_eV": 0.79, "absorption_in_the_perfect_film": {"cross-section_in_Mb_at_every_0.5_eV_from_528_eV": {"r²SCAN, whole hole": "0.00 0.00 0.00 0.00 0.02 0.06 0.18 0.48 0.83 1.03 0.96 0.78 0.67 0.58 0.54 0.51 0.51 0.60 0.71 0.75 0.79 0.84 0.76 0.57 0.45 0.42 0.44 0.43 0.38 0.36 0.37 0.36 0.32 0.30 0.30 0.32 0.35 0.39 0.40 0.38 0.38", "r²SCAN, half a hole": "0.00 0.00 0.00 0.01 0.04 0.11 0.25 0.47 0.79 1.06 1.06 0.95 0.79 0.70 0.66 0.60 0.60 0.70 0.77 0.84 0.94 1.06 0.95 0.74 0.60 0.58 0.57 0.52 0.49 0.47 0.45 0.40 0.36 0.35 0.35 0.37 0.41 0.44 0.43 0.42 0.44", "LAK, whole hole": "0.00 0.00 0.00 0.00 0.02 0.07 0.22 0.54 0.85 0.98 0.89 0.76 0.67 0.57 0.53 0.49 0.48 0.57 0.68 0.72 0.76 0.78 0.70 0.54 0.44 0.42 0.46 0.43 0.38 0.36 0.37 0.35 0.31 0.30 0.29 0.31 0.35 0.39 0.39 0.37 0.38"}, "peaks_in_eV_(and_Mb)": {"r²SCAN, whole hole": "532.6 (1.03), 538.5 (0.84)", "r²SCAN, half a hole": "532.7 (1.09), 538.5 (1.06)", "LAK, whole hole": "532.5 (0.98), 538.4 (0.78), 541.1 (0.46)"}, "edge_eV": {"r²SCAN, whole hole": 531.15, "r²SCAN, half a hole": 530.99, "LAK, whole hole": 531.05}, "mean_energy_eV": {"r²SCAN, whole hole": 538.16, "r²SCAN, half a hole": 538.26, "LAK, whole hole": 538.15}}, "absorption_with_the_defect": {"cross-section_in_Mb_at_every_0.5_eV_from_528_eV": {"r²SCAN, whole hole": "0.00 0.00 0.00 0.00 0.00 0.00 0.00 0.01 0.03 0.09 0.25 0.46 0.71 1.04 1.24 1.35 1.12 0.76 0.58 0.55 0.63 0.67 0.68 0.71 0.77 0.81 0.71 0.61 0.63 0.65 0.61 0.53 0.51 0.48 0.41 0.37 0.33 0.31 0.33 0.37 0.40", "r²SCAN, half a hole": "0.00 0.00 0.00 0.00 0.00 0.00 0.00 0.02 0.05 0.13 0.23 0.32 0.48 0.62 0.80 1.00 1.12 1.00 0.73 0.67 0.76 0.78 0.75 0.75 0.86 0.96 0.91 0.90 0.89 0.81 0.71 0.68 0.67 0.61 0.55 0.48 0.42 0.40 0.40 0.39 0.43", "LAK, whole hole": "0.00 0.00 0.00 0.00 0.00 0.00 0.00 0.01 0.04 0.10 0.25 0.49 0.78 1.11 1.26 1.33 1.07 0.71 0.55 0.50 0.57 0.62 0.63 0.67 0.74 0.77 0.69 0.60 0.61 0.64 0.62 0.55 0.51 0.47 0.41 0.37 0.34 0.31 0.32 0.35 0.38"}, "peaks_in_eV_(and_Mb)": {"r²SCAN, whole hole": "535.5 (1.35), 540.4 (0.81)", "r²SCAN, half a hole": "536.0 (1.12), 538.3 (0.79), 540.5 (0.96)", "LAK, whole hole": "535.4 (1.33), 540.4 (0.77), 542.6 (0.64)"}, "edge_eV": {"r²SCAN, whole hole": 533.0, "r²SCAN, half a hole": 533.15, "LAK, whole hole": 532.99}, "mean_energy_eV": {"r²SCAN, whole hole": 539.29, "r²SCAN, half a hole": 539.95, "LAK, whole hole": 539.24}}, "change_from_the_perfect_film_eV": {"edge": {"r²SCAN, whole hole": 1.86, "r²SCAN, half a hole": 2.15, "LAK, whole hole": 1.94}, "mean energy": {"r²SCAN, whole hole": 1.12, "r²SCAN, half a hole": 1.7, "LAK, whole hole": 1.1}}, "run_times": ["r²SCAN ground state, with core levels and field gradients, in VASP, 2 runs (168 to 169 atoms): 717 to 847 s each on 16 vCPUs (AMD EPYC, Intel Xeon).", "r²SCAN single point with a core hole, and its absorption at that density, in VASP, 2 runs (168 to 169 atoms): 3,170 to 3,213 s each on 16 vCPUs (AMD EPYC).", "r²SCAN single point with half a core hole, and its absorption at that density, in VASP, 2 runs (168 to 169 atoms): 2,163 to 3,523 s each on 16 vCPUs (AMD EPYC, Intel Xeon).", "LAK single point with a core hole, and its absorption at that density, in VASP, 2 runs (168 to 169 atoms): 2,642 to 2,710 s each on 16 vCPUs (AMD EPYC).", "LAK ground state, with core levels and field gradients, in VASP, 2 runs (168 to 169 atoms): 639 to 924 s each on 16 vCPUs (AMD EPYC, Intel Xeon)."]}